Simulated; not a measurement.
{"formula": "C5H8N6O", "space_group": "P2_1/c", "property": "orbital make-up of the electronic states", "method": {"name": "r²SCAN+rVV10, with Löwdin's projections of the states", "program": "our DFT code", "known_error": "In our tests on 61 crystals, our DFT code and VASP agreed within 0.05 eV on a centre and 1 point on a share nine times in ten, but another choice of orbitals often changes a share by 10 to 60% of itself, and typically moves a centre by 0.1 eV, or by 0.3 for an early metal's d and 0.7 for a metal's p."}, "notes": ["Our DFT code projects the states on free atoms' orbitals, made orthogonal by Löwdin's method, and our own script averages over energy, so counts and shares are approximate.", "A shell's centre is the mean energy of the middle 80% of its filled states, over all its element's atoms, and its marks are the means around their 10% and 90% points. Its count includes its share of the bonds, so a formally empty shell has one too.", "Energies are from the valence-band top, and states are counted down to −12 eV. A shell may have gaps between its marks, so its centre is a mean and needn't be a level. Weight in a distant band can pull a mark far out, and the centre too.", "The shares of the highest filled and the lowest empty state are means over any states that are degenerate with them. Those within 0.3 eV can differ, since a flatter band nearby can outweigh that state.", "The rest of the states lies in shells that aren't named, such as most elements' outer s, or in no orbital, as between the atoms.", "The remaining notes are on the crystal's structure and ground state.", "In a crystal of molecules, the gap in r²SCAN+rVV10 was typically 35 to 45% narrower than by G₀W₀ in our tests."], "caution": "Some of these results are doubtful; see the notes after them.", "values": {"filled_shells": {"C 2p": {"electrons_per_atom": 2.3, "centre_eV": -6.01, "lower_mark_eV": -10.1, "upper_mark_eV": -2.1}, "H 1s": {"electrons_per_atom": 0.5, "centre_eV": -8.49, "lower_mark_eV": -11.2, "upper_mark_eV": -6.7}, "O 2p": {"electrons_per_atom": 4.8, "centre_eV": -3.51, "lower_mark_eV": -7.5, "upper_mark_eV": -1.5}, "N 2p": {"electrons_per_atom": 4.0, "centre_eV": -5.22, "lower_mark_eV": -10.1, "upper_mark_eV": -1.5}}, "shares_within_0.3_eV_of_the_valence_band_top_percent": {"N 2p": 49, "C 2p": 45, "O 2p": 4, "the rest": 2}, "shares_within_0.3_eV_of_the_conduction_band_bottom_percent": {"C 2p": 45, "N 2p": 41, "O 2p": 1, "H 1s": 1, "the rest": 12}, "shares_of_the_highest_filled_state_percent": {"N 2p": 50, "C 2p": 46, "O 2p": 3, "the rest": 1}, "shares_of_the_lowest_empty_state_percent": {"C 2p": 43, "N 2p": 42, "H 1s": 3, "the rest": 12}}, "structure": {"cell": {"a": 8.769, "b": 4.878, "c": 18.455, "beta": 101.67}, "sites": [["C", "4e", 0.0174, 0.1676, 0.3981], ["C", "4e", 0.1605, 0.2248, 0.8913], ["C", "4e", 0.1668, 0.0099, 0.8423], ["C", "4e", 0.3039, 0.1525, 0.4306], ["C", "4e", 0.3317, 0.0258, 0.1728], ["H", "4e", 0.1545, 0.2192, 0.6807], ["H", "4e", 0.1812, 0.5011, 0.7421], ["H", "4e", 0.1925, 0.6144, 0.9885], ["H", "4e", 0.3055, 0.1807, 0.5938], ["H", "4e", 0.3666, 0.6829, 0.235], ["H", "4e", 0.3945, 0.6338, 0.0084], ["H", "4e", 0.4566, 0.0801, 0.093], ["H", "4e", 0.4831, 0.7184, 0.1692], ["O", "4e", 0.4343, 0.2417, 0.4225], ["N", "4e", 0.0984, 0.5655, 0.0938], ["N", "4e", 0.1725, 0.667, 0.3006], ["N", "4e", 0.2177, 0.1178, 0.2036], ["N", "4e", 0.2948, 0.5607, 0.9754], ["N", "4e", 0.3727, 0.1614, 0.1171], ["N", "4e", 0.4127, 0.6963, 0.7004]], "relaxed_in": "r²SCAN+rVV10", "starting_structure": "a measured one from the Crystallography Open Database"}, "ground_state": {"method": "r²SCAN+rVV10", "program": "our DFT code", "energy_above_hull_meV_per_atom": 126, "magnetic_order": "none"}, "notes_on_the_results": {"notes": ["What a shell has below the lowest energy that is counted, as in the 2s bands of N, O and F, is left out, so its count can be short. That limit may run through a band here, so the marks and centres of C 2p, H 1s and N 2p may depend on it.", "The remaining notes are on the crystal's structure and ground state.", "Another structure of this formula, in space group P-1, made of separate C₅H₆N₆ and H₂O groups, lies 47 meV per atom below the crystal."]}, "run_times": {"this_property": ["Our DFT code, r²SCAN+rVV10 single point with density of states (80 atoms, 45 k-points, 252-point k-mesh for the density of states): 3.4 min on 16 vCPUs (Intel Xeon)."]}}